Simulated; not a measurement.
{"formula": "Ga3AlSb4", "space_group": "P-43m", "property": "phonon-limited carrier mobility", "of": {"carriers": "holes"}, "method": {"name": "An attempt at the iterated Boltzmann equation with all phonons and electron–phonon matrix elements in PBEsol at the structure given, dipoles and quadrupoles included, on bands that our own script fitted to HSE06's, with spin–orbit coupling in the bands but not in the permittivities", "program": "ABINIT 10.8.3, and our DFT code for HSE06's bands"}, "notes": ["The mobility is the ordered model's. Order can split the bands' edges, and scattering by disorder is left out, so the disordered alloy's may be several times lower.", "The remaining notes are on the crystal's structure and ground state.", "Without spin–orbit coupling, a narrow gap in r²SCAN+rVV10 of a compound of Sb, Te, Hg or Tl can be too wide as well as too narrow.", "With spin–orbit coupling a gap in r²SCAN+rVV10 is usually too narrow, so it needn't be nearer the real one than the gap without."], "caution": "Some of these results are doubtful; see the notes after them.", "structure": {"cell": {"a": 6.119}, "sites": [["Ga", "3c", 0, 0.5, 0.5], ["Al", "1a", 0, 0, 0], ["Sb", "4e", 0.2507, 0.2507, 0.2507]], "relaxed_in": "r²SCAN+rVV10", "starting_structure": "an ordered model of a disordered alloy, made by putting other elements into a structure from the Materials Project or the Crystallography Open Database and relaxing it with the learned potential PET-OMat"}, "values": {"drift_mobility_300K_cm2_per_V_s": null}, "ground_state": {"method": "r²SCAN+rVV10", "program": "our DFT code", "energy_above_hull_meV_per_atom": 2, "magnetic_order": "none"}, "notes_on_the_results": {"notes": ["No value is given, since with spin–orbit coupling, PBEsol leaves only 0.08 eV between the valence and conduction states at the band edge, and may even have them in the wrong order.", "The run's numbers follow all the same, and may be far off. Its mobility at 300 K came out at 930 cm²/(V s).", "The holes lie in one valley at Γ.", "Averaged over the holes at 300 K, their conductivity mass is 0.30 mₑ and their density-of-states mass 0.47 mₑ. The mobility and that conductivity mass imply that they lose their momentum every 160 fs.", "With PBEsol's gap widened by 0.79 eV, and without spin–orbit coupling, the electronic permittivity is 13.7 and the static one 14.9. The difference between their inverses, 0.006, and the polar phonons' energy set how strongly those of long wavelength scatter. The highest phonon has 39 meV. At shorter wavelengths the scattering keeps more of PBEsol's own screening.", "With a third as many wavevectors for the carriers, the mobility is 12% lower, so a finer mesh would probably raise it further."], "on_the_method": {"known_error": "It leaves out defects, dopants, polarons and two-phonon scattering, and our tests, in which ten mobilities came out 0.7 to 3.2 times those measured, had no run that failed a check, as this one did."}}, "run_times": {"this_property": ["ABINIT, PBEsol search for band valleys with its ground state (8 atoms, bands with spin–orbit coupling): 23 min on 32 vCPUs (Intel Xeon).", "ABINIT, PBEsol DFPT electron–phonon coupling with its ground state and iterative Boltzmann mobilities (8 atoms, 3×3×3 q-mesh, k-meshes up to 48×48×48 near the band edge, bands with spin–orbit coupling): 3.6 h on 60 vCPUs (Intel Xeon)."]}}